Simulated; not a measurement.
{"formula": "Mg3Co7B2", "space_group": "R-3m", "property": "magnetocrystalline anisotropy and orbital moments", "method": {"name": "r²SCAN with spin–orbit coupling, in the projected form, by second variation, summed by tetrahedra, without the spins' canting", "program": "dft", "known_error": "On 20 ferromagnetic metals in our tests, given their measured structures and orders, it had the measured easy direction for 16 and the anisotropy constant within a factor of two for 10, but another order can reverse its sign. r²SCAN has no unique form for spins that can tilt. On 60 random magnets with small cells, in the DFT code but with smearing, older PAW data and coarser k-meshes, the spin–orbit part in its multicollinear form, which we trust less, differed from the projected form's by a median of 21%, and had the other sign for 6."}, "notes": ["The anisotropy is for 0 K, and includes the dipolar energy. We haven't tested the orbital moments against measurements.", "The remaining notes are on the crystal's structure and ground state.", "r²SCAN puts the magnetic metals Cr, Fe and Co too low in energy beside many of their compounds, so one that has been made can seem unstable, most of all where that element is among its competing phases.", "r²SCAN can give a metal moments that are too large, or that the real one lacks, and can choose the wrong order."], "structure": {"cell": {"a": 4.936, "c": 20.327}, "sites": [["Mg", "3a", 0, 0, 0], ["Mg", "6c", 0, 0, 0.1448], ["Co", "3b", 0, 0, 0.5], ["Co", "18h", 0.167, 0.833, 0.263], ["B", "6c", 0, 0, 0.333]], "relaxed_in": "r²SCAN", "starting_structure": "a calculated one from the Alexandria database"}, "values": {"anisotropy_constant_MJ_per_m3": -0.31, "anisotropy_energy_meV_per_magnetic_atom": -0.04, "easy_plane_at_right_angles_to": "c", "direction_is_clear_of_the_k_point_error": true, "orbital_moments_μB": {"spins along c": {"Co1": 0.068, "Co2": 0.069}, "spins along a": {"Co1": 0.074, "Co2": 0.068}}}, "ground_state": {"method": "r²SCAN", "program": "dft", "energy_above_hull_meV_per_atom": 37, "magnetic_order": "antiferromagnetic"}, "notes_on_the_results": {"notes": ["In the calculated order, spins are parallel out to 2.47 Å, and opposed in all of the Co2–Co2 pairs at 2.86 Å and in all at 3.78 Å. An element's sites are numbered as they come in the structure. The real crystal's pattern can be another.", "Spin–orbit coupling is added to the collinear state by second variation. In r²SCAN the spin moments within atomic spheres are Mg2 ±0.08, Co1 ±1.99, Co2 ±1.51 μB.", "The spins lie in the plane at right angles to c. Along c they cost 0.0399 meV per magnetic atom more, so K = −0.313 MJ/m³, to within about 0.006 from the k-points and how they are summed.", "In meV per magnetic atom, the energy along a less that along c is made of −0.0032 from spin–orbit coupling in second variation with smearing, +0.0007 from removing the smearing and −0.0374 from the dipolar fields between the atoms (without a sample's shape). Half the change in each element's spin–orbit energy is Mg −0.0001, Co −0.0043, B +0.0001. That splits what two elements cause together equally between them, and would add up to the first part if second order were exact. Here the shares add up to −0.0043, which is far from it, so they are at best a rough guide to which element causes the anisotropy.", "Orbital moments are means over a site's atoms, projected on orthogonalised (Löwdin) atomic orbitals, in second variation, and positive where parallel to the atom's spin.", "The dipolar part is summed over the spin density of the run without spin–orbit coupling. It leaves out each atom's field on itself, taking an atom to be all the points that lie nearest to it. With touching spheres as the atoms, it would be −0.0361 meV per magnetic atom, in place of −0.0374.", "In its projected form, r²SCAN sees the spin density only along the direction that is being tested, so a tilt of the spins away from that direction has no exchange field. Symmetry lets the spins cant when they lie along some of these directions. The projected form leaves out the energy of that canting, which can exceed the whole anisotropy, and reverse its sign.", "The finest k-mesh has 1,352 points. The directions' energies are summed on it by tetrahedra, which have no smearing but converge more slowly with the k-mesh. The density, the spin and orbital moments and the elements' shares have a Gaussian smearing of 0.1 eV. The PAW data and the cutoff, of 561 eV, are the defaults of the DFT code."]}, "run_times": {"this_property": ["r²SCAN single point (24 atoms, 169 k-points, spin-polarised): 22 s on 8 vCPUs (Intel Xeon).", "NumPy and SciPy, dipolar sum over the spin density: 10 s on 8 vCPUs (Intel Xeon).", "r²SCAN single point with force-theorem magnetic anisotropy, continued from the converged state, 2 runs (24 atoms, 169 k-points, spin-polarised): 65 s and 5.2 min (1,352-point k-mesh for the non-self-consistent bands) on 8 vCPUs (Intel Xeon).", "Together these used 54 vCPU-minutes."]}}